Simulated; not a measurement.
{"formula": "Cs2TlBiF6", "space_group": "Fm-3m", "property": "elastic stiffness", "method": {"name": "r²SCAN, from the stresses under strains of about 1% with the atoms relaxed, at 0 K", "program": "dft", "known_error": "In our tests of r²SCAN on semiconductors and insulators without moments, the bulk modulus was typically 6% from the measured one (167 crystals), and the shear modulus 4%, mostly too high (57)."}, "notes": ["The constants are the independent ones, in Voigt's notation.", "The first three moduli are a polycrystal's, as Hill's means of Reuss's and Voigt's bounds, and they give the sound speeds and the Debye temperature. The hydrostatic bulk modulus is a single crystal's, in the limit of zero pressure. The minimum conductivity is Cahill's estimate of what vibrations alone would carry in the same solid fully disordered, at high temperature, and isn't the crystal's.", "An elastically stable crystal can still have unstable vibrations.", "The values leave out spin–orbit coupling.", "The remaining notes are on the crystal's structure and ground state.", "A real form can lie above another if it is made at high pressure or temperature. DFT can also misrank two forms, as r²SCAN puts rutile above anatase, and hcp Co above bcc.", "Without spin–orbit coupling, the gap in r²SCAN of a compound of Pb, Bi or Po can be far wider than the real one, as it is in PbTe and Bi₂Te₃.", "With spin–orbit coupling a gap in r²SCAN is usually too narrow, so it needn't be nearer the real one than the gap without."], "caution": "Some of these results are doubtful; see the notes after them.", "structure": {"cell": {"a": 9.79}, "sites": [["Cs", "8c", 0.25, 0.25, 0.25], ["Tl", "4a", 0, 0, 0], ["Bi", "4b", 0.5, 0.5, 0.5], ["F", "24e", 0.2698, 0, 0]], "relaxed_in": "r²SCAN", "starting_structure": "a measured one from the Crystallography Open Database"}, "values": {"bulk_modulus_GPa": 32.7, "shear_modulus_GPa": 9.9, "young_modulus_GPa": 27.0, "poisson_ratio": 0.36, "elastically_stable": true, "elastic_constants_GPa": {"C11": 67.8, "C12": 15.2, "C44": 4.4}, "density_g_per_cm3": 5.61, "hydrostatic_bulk_modulus_GPa": 32.7, "bulk_modulus_bounds_GPa": [32.7, 32.7], "shear_modulus_bounds_GPa": [6.6, 13.2], "universal_anisotropy_index": 4.9, "bulk_over_shear_modulus": 3.31, "young_moduli_along_x_y_z_GPa": [62.2, 62.2, 62.2], "linear_compressibilities_along_x_y_z_per_TPa": [10.2, 10.2, 10.2], "longitudinal_sound_speed_km_per_s": 2.86, "transverse_sound_speed_km_per_s": 1.33, "mean_sound_speed_km_per_s": 1.5, "debye_temperature_K": 156, "minimum_lattice_thermal_conductivity_W_per_m_K": 0.37}, "ground_state": {"method": "r²SCAN", "program": "dft", "energy_above_hull_meV_per_atom": 26, "magnetic_order": "none"}, "notes_on_the_results": {"notes": ["The crystal is so anisotropic that its polycrystal's shear modulus, and what follows from that, is only a rough guide.", "The remaining notes are on the crystal's structure and ground state.", "Another structure of this formula, one from Alexandria in space group P2_1/c, lies 14 meV per atom below the crystal."]}, "run_times": {"this_property": ["r²SCAN relaxation in a fixed cell for the elastic constants, 2 runs (10 atoms, 5×5×5 k-mesh, 5 steps): 8 to 10 s each on 16 vCPUs (AMD EPYC).", "r²SCAN relaxation in a fixed cell for the elastic constants (10 atoms, 5×5×5 k-mesh, 1 step): 9 s on 4 vCPUs (AMD EPYC).", "Together these used 5.4 vCPU-minutes."]}}